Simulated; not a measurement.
{"formula": "La2Ni7P4", "space_group": "Pmn2_1", "property": "relaxed structure and formation energy", "method": {"name": "r²SCAN", "program": "dft", "known_error": "On compounds other than oxides and halides in our tests, it missed measured formation enthalpies by 0.06 eV per atom and volumes by 1.6% on average. Its competing phases and elements may have used any of our builds. Put on one zero, their energies agreed within 0.13 meV per atom in nine of ten, but about one magnetic run in fifty ended in another state."}, "notes": ["A learned potential took the relaxation's first steps, and DFT finished it. No distortion of lower symmetry was looked for, except any that an order of spins or orbitals brings, so the crystal may be unstable against one.", "The hull is built from a list of measured and predicted phases of these elements, in the same method. Most of those were relaxed by a learned potential and then loosely by DFT, which in a few left the potential's cell as it was.", "In our tests the cohesive energies of 22 transition metals missed by 0.4 eV per atom on average, and a compound carries its elements' errors in proportion.", "The states at the Fermi level are averaged over about 0.1 eV.", "A label such as La1 counts that element's sites, in the structure's order.", "The formation energy is relative to double hcp La, ferromagnetic fcc Ni and black P (measured enthalpies usually start from red P or else from white P, which lies higher).", "Our list of phases has no other structure of this formula, so none was compared."], "structure": {"cell": {"a": 3.73, "b": 9.28, "c": 10.845}, "sites": [["La", "2a", 0, 0.0794, 0], ["La", "2a", 0, 0.4246, 0.1973], ["Ni", "2a", 0, 0.0721, 0.6927], ["Ni", "2a", 0, 0.0839, 0.3109], ["Ni", "2a", 0, 0.3183, 0.77], ["Ni", "2a", 0, 0.4103, 0.5102], ["Ni", "2a", 0, 0.6502, 0.4221], ["Ni", "2a", 0, 0.7318, 0.8916], ["Ni", "2a", 0, 0.7488, 0.1125], ["P", "2a", 0, 0.1773, 0.5042], ["P", "2a", 0, 0.4869, 0.9161], ["P", "2a", 0, 0.8352, 0.7101], ["P", "2a", 0, 0.8363, 0.2952]], "relaxed_in": "r²SCAN", "before_relaxation": {"source": "a guess, made by putting other elements into another crystal's structure, and relaxing or resizing it with learned potentials", "space_group": "Pmn2_1", "cell": {"a": 3.78, "b": 9.229, "c": 10.549}, "sites": [["La", "2a", 0, 0.069, 0], ["La", "2a", 0, 0.4294, 0.2114], ["Ni", "2a", 0, 0.0696, 0.6941], ["Ni", "2a", 0, 0.0907, 0.3053], ["Ni", "2a", 0, 0.3134, 0.7781], ["Ni", "2a", 0, 0.4165, 0.5183], ["Ni", "2a", 0, 0.6644, 0.4432], ["Ni", "2a", 0, 0.7283, 0.8937], ["Ni", "2a", 0, 0.7426, 0.1172], ["P", "2a", 0, 0.1843, 0.5035], ["P", "2a", 0, 0.4784, 0.9277], ["P", "2a", 0, 0.8294, 0.7052], ["P", "2a", 0, 0.8403, 0.299]]}}, "values": {"formation_energy_eV_per_atom": -0.885, "energy_above_hull_meV_per_atom": 8, "cohesive_energy_eV_per_atom": 5.04, "band_gap_eV": 0.0, "states_at_fermi_level_per_eV_per_atom": 0.53, "unenhanced_sommerfeld_coefficient_mJ_per_K2_per_mol_of_atoms": 1.24, "density_g_per_cm3": 7.19, "volume_Å3_per_atom": 14.44, "magnetic_order": "none", "dimensions_of_bonding": 3, "is_polar": true, "nearest_neighbours_Å": {"Ni–P": 2.14, "La–P": 3.0}, "neighbours": {"La1": "6 P (2 at 3.00, 2 at 3.03 and 2 at 3.05 Å), 11 Ni at 3.13 to 3.43 Å and 3 La (2 at 3.73 and 1 at 3.85 Å) [LaP₆ trigonal prism; 3 more P at 3.88 to 3.92 Å]", "La2": "5 P (2 at 3.05, 1 at 3.10 and 2 at 3.13 Å), 12 Ni at 3.13 to 3.59 Å and 3 La (2 at 3.73 and 1 at 3.85 Å) [2 more P at 3.96 to 4.04 Å]", "Ni1": "4 P (1 at 2.21, 1 at 2.27 and 2 at 2.33 Å), 5 Ni (1 at 2.43, 2 at 2.65 and 2 at 2.69 Å) and 3 La (2 at 3.13 and 1 at 3.33 Å) [NiP₄ tetrahedron, angles 106 to 120°]", "Ni2": "4 P (1 at 2.27, 2 at 2.29 and 1 at 2.30 Å), 4 Ni (2 at 2.68 and 2 at 2.69 Å) and 4 La (2 at 3.16, 1 at 3.37 and 1 at 3.39 Å) [NiP₄ tetrahedron, angles 107 to 117°]", "Ni3": "3 P (1 at 2.23 and 2 at 2.37 Å), 5 Ni (1 at 2.43, 2 at 2.51 and 2 at 2.60 Å) and 3 La (2 at 3.13 and 1 at 3.34 Å) [1 more P at 3.16 Å]", "Ni4": "3 P (1 at 2.16 and 2 at 2.33 Å), 5 Ni (1 at 2.42 and 4 at 2.62 Å) and 3 La (2 at 3.15 and 1 at 3.40 Å) [1 more Ni at 2.94 Å]", "Ni5": "3 P (1 at 2.21 and 2 at 2.26 Å), 3 Ni (1 at 2.42 and 2 at 2.51 Å) and 5 La (1 at 3.21, 2 at 3.24 and 2 at 3.59 Å) [1 more Ni at 3.48 Å]", "Ni6": "4 P (1 at 2.19, 1 at 2.29 and 2 at 2.38 Å), 5 Ni (1 at 2.40, 2 at 2.62 and 2 at 2.68 Å) and 2 La at 3.17 Å [NiP₄ tetrahedron, angles 103 to 123°]", "Ni7": "3 P (1 at 2.14 and 2 at 2.31 Å), 7 Ni at 2.40 to 2.65 Å and 2 La at 3.15 and 3.30 Å", "P1 and P4": "7 Ni at 2.14 to 2.38 Å and 2 La at 3.00 to 3.03 Å", "P2": "6 Ni at 2.23 to 2.33 Å and 3 La (1 at 3.10 and 2 at 3.13 Å)", "P3": "4 Ni (1 at 2.19, 1 at 2.21 and 2 at 2.29 Å) and 4 La at 3.05 Å [PNi₄La₄ square antiprism]"}, "lowest_mixture_of_other_formulas": [{"formula": "LaNi5P3", "space_group": "Cmcm", "share_of_atoms": 0.433, "formation_energy_eV_per_atom": -0.864, "structure_is_from": "the Materials Project"}, {"formula": "La2Ni12P5", "space_group": "P2_1/m", "share_of_atoms": 0.365, "formation_energy_eV_per_atom": -0.715, "structure_is_from": "the Materials Project"}, {"formula": "LaNiP", "space_group": "P6_3/mmc", "share_of_atoms": 0.202, "formation_energy_eV_per_atom": -1.277}], "energy_above_that_mixture_meV_per_atom": 8}, "notes_on_the_results": {"notes": ["Through its 6 P, La1 shares faces with 2 La, edges with 1 La and 9 Ni, and corners with 2 La (La–P–La 123°) and 18 Ni. Through its 5 P, La2 shares edges with 3 La and 5 Ni, and corners with 6 La (La–P–La 123 to 143°) and 16 Ni. Through its 3 to 4 P, each Ni shares edges with 1 to 4 La and 3 to 5 Ni, and corners with 4 to 6 La and 10 to 12 Ni (Ni–P–Ni 70 to 152°).", "No lower state came from starting with parallel or opposed spins."]}, "run_times": {"relaxation_and_ground_state": ["The learned potential PET-OMat, first guess at the structure, which DFT may not use (26 atoms): 11 s on 4 vCPUs (Intel Xeon).", "r²SCAN single point, 2 runs (26 atoms): 36 s (80 k-points, light settings) and 59 s (36 k-points, spin-polarised) on 4 vCPUs (AMD EPYC).", "r²SCAN single point, 10 runs: from 11 s (26 atoms, 96 k-points, light settings) to 68 s (52 atoms, 48 k-points, spin-polarised, light settings) on 16 vCPUs, summing to 5.9 min.", "r²SCAN relaxation (26 atoms, 108 k-points, 7 steps): 82 s on 16 vCPUs (Intel Xeon).", "r²SCAN single point with band energies (26 atoms, 126 k-points, bands at 142 k-points): 34 s on 16 vCPUs (AMD EPYC).", "Together these used 2.2 vCPU-hours."]}}